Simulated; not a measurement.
{"reaction": "VBr4 + H2O → VBr3(OH) + HBr", "what": "Exchange of Br in vanadium tetrabromide with H2O, in the gas", "ligands": {"OH": "hydroxo"}, "about": "Each species is calculated as one uncharged molecule in vacuum, in its lowest form found, whatever its form in a real solid, liquid or vapour. Molecules are chosen to fill series, and some have never been made.", "series": ["Exchange of Br in MBr4 with H2O, in the gas", "Exchange of X in VX4 with H2O, in the gas"], "method": {"program": "The DFT code, in Gaussian basis sets, with all electrons and scalar relativity (X2C).", "structures": "Shapes, conformers and spins were searched with the learned potential OrbMol-v2. The lowest few of each spin were then relaxed in PBE0-D3(BJ), which also gave the harmonic vibrations. That used x2c-TZVPPall on C and H, and the energies' basis on other atoms.", "energies": "Single points on those structures, each with a search for lower electronic states, in x2c-TZVPPall (quadruple zeta from K on) with added diffuse functions, and with no counterpoise correction. Open shells are unrestricted, and so is a singlet where that lowers it. Each species has the spin that is lowest in ωB97M-V, which is the main method. ωB97M(2) is a double hybrid. Its second-order term can fail badly for a partly filled d shell, above all in the first row.", "CCSD(T)": "On restricted Hartree–Fock orbitals, in x2c-TZVPPall, plus MP2's change on going to x2c-QZVPPall with added diffuse functions. Hf to Hg instead have cc-pwCVTZ-PP and cc-pwCVQZ-PP, with core potentials. The valence is correlated, with any shells just under it, and the rest is frozen. It isn't extrapolated to a complete basis.", "thermal_terms": "An ideal gas at 1 bar, of rigid rotors with PBE0-D3(BJ)'s unscaled harmonic vibrations. The entropy of modes under about 100 cm⁻¹ is damped by Grimme's formula. Only one conformer counts, so entropies and free energies of floppy molecules are rough. All the methods share these terms, and the spin–orbit shift.", "charges_and_bond_orders": "Intrinsic charges and spin populations come from the DFT code's own form of intrinsic atomic orbitals, and bond orders are Wiberg–Mayer indices in similar orbitals.", "spin_orbit_coupling": "Only degenerate radicals' first-order lowering is counted, from their PBE0 orbitals, or for a free atom from the DFT code's built-in PBE atom."}, "check_against_measurements": "This reaction counts as unchecked, as the check had too few cases like it. On 30 measured exchange enthalpies (nearly all the mean, per ligand, of replacing all of a centre's halides, methyls or hydrides with HF or water), ωB97M-V is off by a mean of 5 kJ/mol (11%), and passes the marks that were set beforehand.", "check_of_the_search": "Of 139 random reactions that were searched again, with 2.5 times the effort and other random starts, 0 of 263 species and 2 of 32 saddles came out over 4 kJ/mol lower. The largest fall in a barrier was 41 kJ/mol (13%). The reaction enthalpies moved by a mean of 0.1 kJ/mol (0.04%). That leaves out 1 whose repeat hadn't ended.", "products_less_reactants": {"enthalpy_at_298_K_kJ_per_mol": {"ωB97M-V": 5.0, "PBE0-D3(BJ)": 16.9, "r²SCAN-D4": 14.2, "ωB97M(2)": 27.1, "CCSD(T)": 15.7}, "agreement": "The 5 values agree on its sign. They span 22 kJ/mol, or 438% of ωB97M-V's.", "its_parts_kJ_per_mol": {"ωB97M-V electronic energy": 15.2, "spin–orbit shift": 0.0, "PBE0-D3(BJ) zero-point energy": -9.0, "heating to 298 K": -1.1}, "PBE0-D3(BJ)_entropy_at_298_K_J_per_mol_K": 17, "ωB97M-V_Gibbs_energy_at_1_bar_kJ_per_mol": {"298 K": 0, "500 K": -5, "700 K": -11}, "D3(BJ)_dispersion's_part_of_PBE0's_value_kJ_per_mol": 4.1}, "barrier": {"path": "One step, in the reactant's spin, in which one molecule of the co-reactant binds to the centre, and passes a hydrogen to the leaving ligand's donor atom. No other mechanism was searched, and one may be faster. Any complex of the two reactants isn't calculated here. Where a Lewis acid meets a base such as NH3 or H2O, the barrier from their complex can be higher by 100 kJ/mol or more.", "search": "It's the lowest found in 16 tries with the learned potential OrbMol-v2, refined in PBE0-D3(BJ). It was followed downhill to both sides in PBE0-D3(BJ) too.", "check_against_measurements": "This kind of step is unchecked, as the check had no such case. A check on 9 measured activation energies (of β-hydride elimination from alkyls of B, Al and Ga, and of the decay of SiH4, Si2H6 and GeH4) missed its marks, as only 5 gave a saddle in PBE0. With ωB97M-V added for such saddles, 9 of the same cases give one, and ωB97M-V is off by a mean of 10 kJ/mol (6.3%), and most on Si2H6, whose saddle lies under its products. Its changes between like molecules are 83% off, and too few are clear for a verdict.", "from_the_separate_reactants_to_the_saddle_without_tunnelling": {"enthalpy_at_298_K_kJ_per_mol": {"ωB97M-V": 42.5, "PBE0-D3(BJ)": 38.0, "r²SCAN-D4": 32.8, "ωB97M(2)": 58.7, "CCSD(T)": 47.5}, "agreement": "The 5 values agree on its sign. They span 26 kJ/mol, or 61% of ωB97M-V's.", "its_parts_kJ_per_mol": {"ωB97M-V electronic energy": 55.5, "spin–orbit shift": 0.0, "PBE0-D3(BJ) zero-point energy": -9.0, "heating to 298 K": -4.1}, "PBE0-D3(BJ)_entropy_at_298_K_J_per_mol_K": -135, "ωB97M-V_Gibbs_energy_at_1_bar_kJ_per_mol": {"298 K": 83, "500 K": 111, "700 K": 138}, "D3(BJ)_dispersion's_part_of_PBE0's_value_kJ_per_mol": -8.4}, "saddle_in_PBE0-D3(BJ)": {"imaginary_wavenumber_cm⁻¹": 761, "breaking": [{"bond": "O–H", "length_Å": 1.306, "order": 0.31}, {"bond": "V–Br", "length_Å": 2.917, "order": 0.24}], "forming": [{"bond": "Br–H", "length_Å": 1.598, "order": 0.6}, {"bond": "V–O", "length_Å": 1.842, "order": 0.73}], "moving_hydrogen's_intrinsic_charge_e": 0.26, "centre's_intrinsic_charge_e": 1.17, "atoms_Å": "V 0.000 0.000 0.000; Br -0.498 -1.722 -1.403; Br -2.532 -0.448 1.376; Br 1.679 1.050 -1.203; Br 1.093 -0.424 1.951; O -1.127 1.456 -0.032; H -2.100 0.906 0.644; H -0.951 2.307 -0.445"}}, "rates": {"method": "Transition-state theory for this one path, with no tunnelling or recrossing, for a free precursor molecule in 100 Pa of the co-reactant. It's capped where the step or its reverse would outrun the collisions of hard spheres 5 Å across. Where the two bind by over about 90 kJ/mol, most of the precursor can be held as their complex, and reacts more slowly than this. It's the forward rate alone, in the high-pressure limit, so a small molecule at a reactor's pressure can be far slower, and a surface far faster. The rates aren't checked against measurements, and an error of 10 kJ/mol changes one 8-fold at 300 °C. The methods share their entropies, whose error can be tenfold too, and isn't in the spread.", "200 °C": {"log10_of_the_rate_per_s": {"ωB97M-V": -1.8, "PBE0-D3(BJ)": -1.3, "r²SCAN-D4": -0.8, "ωB97M(2)": -3.6, "CCSD(T)": -2.4}, "spread_across_methods_in_powers_of_ten": 2.9, "in_ωB97M-V": {"set_by": "the saddle", "ΔH_kJ_per_mol": 43, "log10_of_the_prefactor_of_exp(−ΔH/RT)_per_s": 2.9}}, "300 °C": {"log10_of_the_rate_per_s": {"ωB97M-V": -0.9, "PBE0-D3(BJ)": -0.5, "r²SCAN-D4": -0.1, "ωB97M(2)": -2.4, "CCSD(T)": -1.4}, "spread_across_methods_in_powers_of_ten": 2.4, "in_ωB97M-V": {"set_by": "the saddle", "ΔH_kJ_per_mol": 44, "log10_of_the_prefactor_of_exp(−ΔH/RT)_per_s": 3.1}}, "400 °C": {"log10_of_the_rate_per_s": {"ωB97M-V": -0.3, "PBE0-D3(BJ)": 0.0, "r²SCAN-D4": 0.5, "ωB97M(2)": -1.6, "CCSD(T)": -0.7}, "spread_across_methods_in_powers_of_ten": 2.0, "in_ωB97M-V": {"set_by": "the saddle", "ΔH_kJ_per_mol": 45, "log10_of_the_prefactor_of_exp(−ΔH/RT)_per_s": 3.2}}}, "species": [{"species": "VBr4", "name": "vanadium tetrabromide", "formula": "Br4V", "spin": "doublet", "⟨S²⟩_in_ωB97M-V": 0.769, "starts_relaxed": {"by the learned potential": 16, "by DFT, until clearly higher": 5}, "in_PBE0-D3(BJ)": {"bonds_to_the_centre": [{"ligand": "Br", "count": 4, "distances_Å": {"V–Br": 2.273}, "bond_order": 1.08, "relaxed_force_constant_N_per_m": 228, "ligand's_intrinsic_charge_e": -0.26}], "angles_degrees": {"Br–V–Br": [107, 111]}, "centre's_charge_e": {"intrinsic": 1.04, "Bader": 1.7}, "centre's_intrinsic_spin_population": 1.1, "dipole_moment_D": 0.0, "highest_filled_level_eV": -7.74, "orbital_gap_eV": 3.05, "zero_point_energy_kJ_per_mol": 10.7, "entropy_at_298_K_J_per_mol_K": 400, "strongest_harmonic_infrared_bands_[cm⁻¹,km/mol]": [[378, 195], [409, 64]], "atoms_Å": "V 0.000 0.000 0.000; Br 0.456 -2.056 -0.855; Br -2.217 0.204 0.456; Br 0.641 1.531 -1.552; Br 1.120 0.318 1.952"}}, {"species": "H2O", "name": "water", "formula": "H2O", "smiles": "O", "spin": "singlet"}, {"species": "VBr3(OH)", "name": "tribromo(hydroxo)vanadium", "formula": "HBr3OV", "spin": "doublet", "⟨S²⟩_in_ωB97M-V": 0.763, "starts_relaxed": {"by the learned potential": 24, "by DFT, until clearly higher": 6}, "in_PBE0-D3(BJ)": {"bonds_to_the_centre": [{"ligand": "Br", "count": 2, "distances_Å": {"V–Br": 2.294}, "bond_order": 1.01, "relaxed_force_constant_N_per_m": 215, "ligand's_intrinsic_charge_e": -0.32}, {"ligand": "Br", "count": 1, "distances_Å": {"V–Br": 2.28}, "bond_order": 1.06, "relaxed_force_constant_N_per_m": 228, "ligand's_intrinsic_charge_e": -0.28}, {"ligand": "OH", "count": 1, "distances_Å": {"V–O": 1.731}, "bond_order": 1.11, "relaxed_force_constant_N_per_m": 443, "ligand's_intrinsic_charge_e": -0.27}], "angles_degrees": {"Br–V–Br": [107, 110], "Br–V–O": [108, 115]}, "centre's_charge_e": {"intrinsic": 1.19, "Bader": 1.85}, "centre's_intrinsic_spin_population": 1.06, "dipole_moment_D": 1.73, "highest_filled_level_eV": -7.62, "orbital_gap_eV": 3.38, "zero_point_energy_kJ_per_mol": 42.4, "entropy_at_298_K_J_per_mol_K": 407, "strongest_harmonic_infrared_bands_[cm⁻¹,km/mol]": [[236, 145], [388, 92], [624, 193], [797, 152], [3844, 214]], "atoms_Å": "V 0.000 0.000 0.000; Br -0.602 -1.712 -1.403; Br -0.240 1.993 -1.079; Br -1.408 -0.070 1.810; O 1.601 -0.328 0.569; H 1.837 -1.134 1.041"}}, {"species": "HBr", "name": "hydrogen bromide", "formula": "HBr", "smiles": "Br", "spin": "singlet"}], "run_times": ["search over shapes, conformers and spins, with the learned potential OrbMol-v2, 4 runs (2 to 6 atoms): 10 to 36 s each on 4 vCPUs (AMD EPYC).", "PBE0-D3(BJ) relaxations and vibrations, in the DFT code, 4 runs (2 to 6 atoms): 6 to 4,474 s each on 4 vCPUs (AMD EPYC).", "single points in four functionals, with PBE0's charges and bond orders, in the DFT code, 4 runs (2 to 6 atoms): 10 to 612 s each on 4 vCPUs (AMD EPYC).", "CCSD(T) in a triple-zeta basis, and MP2 in a quadruple-zeta one, in the DFT code, 2 runs (5 to 6 atoms): 1,101 to 4,009 s each on 16 vCPUs (AMD EPYC, Intel Xeon).", "CCSD(T) in a triple-zeta basis, and MP2 in a quadruple-zeta one, in the DFT code, 2 runs (2 to 3 atoms): 3 s each on 4 vCPUs (AMD EPYC).", "search for the saddle point, with the learned potential OrbMol-v2 (8 atoms): 97 s on 4 vCPUs (AMD EPYC).", "PBE0-D3(BJ) saddle search and vibrations, in the DFT code (8 atoms): 2,392 s on 8 vCPUs (AMD EPYC).", "single points in four functionals, with PBE0's charges and bond orders, in the DFT code (8 atoms): 327 s on 8 vCPUs (AMD EPYC).", "CCSD(T) in a triple-zeta basis, and MP2 in a quadruple-zeta one, in the DFT code (8 atoms): 194 s on one H200."]}